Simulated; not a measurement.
{"formula": "Mg3ZnCl8", "space_group": "R-3m", "property": "one free layer's structure and bands, and the energy to peel it off the crystal", "method": {"name": "r²SCAN+rVV10, with HSE06 for the gap that is marked so", "program": "dft", "known_error": "In our tests its exfoliation energies lay within the wide scatter of measurements for three crystals and 35% under the one measurement for a fourth, the gaps of 11 monolayers were on average a fifth narrower than tunnelling spectra give on a substrate (which itself narrows them), and the ionisation energies of three dichalcogenides were within 0.15 eV of the usual values on a substrate, so that with the narrow gaps their affinities came out 0.4 to 0.6 eV too large, while wide-gap BN's ionisation energy was 1.5 eV too small. Those tests were all without HSE06."}, "notes": ["The layer's values leave out spin–orbit coupling.", "The shortest contact between the crystal's layers is Cl–Cl.", "The layer was relaxed with about 14 Å of vacuum between its images, keeping its symmetry, and wasn't tested for distortions or unstable vibrations. Its cell is converged to about 0.3% by its stress, with any steps made between relaxations in fixed cells.", "The space group and the ground state are the bulk crystal's, as are the sizes of the errors in the later notes, though their warnings about the method hold for the layer too.", "The remaining notes are on the crystal's structure and ground state.", "The gap of a halide in r²SCAN+rVV10 is typically 25 to 35% too narrow, by our tests."], "caution": "Some of these results are doubtful; see the notes after them.", "values": {"exfoliation_energy_meV_per_Å2": 11.7, "exfoliation_energy_meV_per_atom": 44, "layer_band_gap_eV": 5.38, "layer_gap_is_direct": null, "layer_least_direct_gap_eV": 5.46, "layer_least_direct_gap_at": "Γ", "layer_band_gap_hse06_eV": 6.31, "layer_ionisation_energy_eV": 8.37, "layer_electron_affinity_eV": 2.99, "layer_magnetic_order": "none", "layer_thickness_between_outermost_nuclei_Å": 2.75, "layer_strain_when_freed_percent": 0.0, "layer_spacing_in_the_crystal_Å": 5.83, "shortest_contact_between_layers_Å": 3.72}, "structure": {"free_layer": {"layer_group_in_its_standard_setting": "p-3m1", "cell": {"a": 7.2, "b": 7.2, "gamma": 120.0}, "columns": ["element", "x", "y", "height_Å"], "atoms": [["Mg", 0.0, 0.5, 0.0], ["Mg", 0.5, 0.0, 0.0], ["Mg", 0.5, 0.5, 0.0], ["Zn", 0.0, 0.0, 0.0], ["Cl", 0.3333, 0.6667, -1.374], ["Cl", 0.3295, 0.1648, -1.369], ["Cl", 0.8352, 0.1648, -1.369], ["Cl", 0.8352, 0.6705, -1.369], ["Cl", 0.1648, 0.3295, 1.369], ["Cl", 0.1648, 0.8352, 1.369], ["Cl", 0.6705, 0.8352, 1.369], ["Cl", 0.6667, 0.3333, 1.374]], "relaxed_in": "r²SCAN+rVV10"}, "bulk_crystal": {"cell": {"a": 7.2, "c": 17.504}, "sites": [["Mg", "9d", 0.5, 0, 0.5], ["Zn", "3b", 0, 0, 0.5], ["Cl", "6c", 0, 0, 0.2449], ["Cl", "18h", 0.1647, 0.8353, 0.5781]], "relaxed_in": "r²SCAN+rVV10", "starting_structure": "a calculated one from the Alexandria database"}}, "ground_state": {"method": "r²SCAN+rVV10", "program": "dft", "energy_above_hull_meV_per_atom": 7, "magnetic_order": "none"}, "notes_on_the_results": {"notes": ["The layer's gap comes out indirect, with its valence top at M and its conduction bottom at Γ, but by under 0.1 eV, too little for the method to settle.", "In HSE06, by the DFT code, at the same positions and without spin–orbit coupling, the layer's gap is 6.31 eV, direct or nearly so. The crystal's gap in HSE06 is 5.92 eV.", "The remaining notes are on the crystal's structure and ground state.", "The crystal's relaxation began in space group C2/m with 12 atoms in the primitive cell, and ended within 0.03 Å of the higher symmetry of space group R-3m."]}, "run_times": {"this_property": ["r²SCAN+rVV10 single point, 6 runs (12 atoms): from 8 s (16 k-points, cell with vacuum) to 35 s (80 k-points) on 4 vCPUs (Intel Xeon), summing to 2.3 min.", "r²SCAN+rVV10 single point, 2 runs (12 atoms, 80 k-points): 7 to 11 s each on 16 vCPUs (Intel Xeon).", "r²SCAN+rVV10 relaxation in a fixed cell, 2 runs (12 atoms, 16 k-points, cell with vacuum): 19 s (3 steps) and 35 s (4 steps) on 4 vCPUs (Intel Xeon).", "r²SCAN+rVV10 single point with band energies, 2 runs (12 atoms, 16 k-points, cell with vacuum): 14 s (bands at 11 k-points) and 17 s (bands at 14 k-points) on 4 vCPUs (Intel Xeon).", "HSE06 single point with band energies, 2 runs (12 atoms): 17 s (3×3×3 k-mesh, bands at 3 k-points) and 30 s (9 k-points, bands at 2 k-points, cell with vacuum) on 16 vCPUs (Intel Xeon).", "Together these used 32 vCPU-minutes."]}}